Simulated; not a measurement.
{"formula": "Y2Zr", "space_group": "C2/m", "property": "electric field gradients and quadrupole couplings", "method": {"name": "r²SCAN", "program": "dft", "known_error": "In our tests on 74 crystals, none a known magnet or with a U, 83 quadrupole couplings lay typically 10% from the measured ones, but small ones can be far off, and in four salts with nearly degenerate d orbitals Fe's Mössbauer splittings were mostly 1.6 to 3 times too large."}, "notes": ["The gradients are for atoms at rest. Vzz is the tensor's principal value of largest size. A coupling is the size of eQVzz/h, for the isotope's tabulated quadrupole moment Q (Stone, IAEA, INDC(NDS)-0833, 2021). A site's number counts its element's sites in the structure's order.", "The gradients are those of the magnetic state, whose order, uneven filling of the orbitals or slight distortion can give a site a gradient or an asymmetry that the structure's symmetry forbids. Where it makes a site's atoms differ, the largest is given. An NQR line leaves out the hyperfine field of that order, which would split it."], "caution": "Some of these results are doubtful; see the notes after them.", "values": {"sites": {"Y1": {"Vzz_1e21_V_per_m2": 3.78, "asymmetry": 0.94}, "Y2": {"Vzz_1e21_V_per_m2": 3.66, "asymmetry": 0.21}, "Zr": {"Vzz_1e21_V_per_m2": 5.33, "asymmetry": 0.81, "Vzz_axis": "at 36° to its shortest bond (to Zr)", "isotope": "91Zr", "quadrupole_coupling_size_MHz": 22.7, "highest_NQR_line_MHz": 6.19}}}, "structure": {"cell": {"a": 12.807, "b": 3.51, "c": 8.087, "beta": 102.79}, "sites": [["Y", "4i", 0.13, 0, 0.0328], ["Y", "4i", 0.1844, 0, 0.6361], ["Zr", "4i", 0.4733, 0, 0.681]], "relaxed_in": "r²SCAN", "starting_structure": "a guess, made by putting other elements into another crystal's structure, and relaxing or resizing it with learned potentials"}, "ground_state": {"method": "r²SCAN", "program": "dft", "energy_above_hull_meV_per_atom": 94, "magnetic_order": "antiferromagnetic", "kind_of_order_is_decided_in_this_method": false}, "notes_on_the_results": {"notes": ["At Y1 and Y2, a coarser mesh of k-points may change the gradient by up to a quarter, or by 0.04 × 10²¹ V/m² where it is small.", "Where the asymmetry is near 1, Vzz's sign and axis say little.", "The remaining notes are on the crystal's structure and ground state.", "The magnetic order is undecided, since the lowest states are too close to rank with confidence. DFT often gives a metal weak moments that the real one lacks, so this one's may not be real."]}, "run_times": {"this_property": ["r²SCAN single point with electric field gradients, 2 runs (12 atoms, spin-polarised): 26 s (300 k-points) and 87 s (540 k-points) on 16 vCPUs."]}}